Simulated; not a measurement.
{"material": "amorphous SiO₂/largely crystalline HfO₂ with an oxide layer of 75% Tc and 25% Te", "family": "dipole layers between amorphous silica and largely crystalline hafnia", "design": {"dopant": "Te", "codopant": "Tc", "share": 75}, "added_cations_1e14_per_cm2": {"Tc": 5.44, "Te": 1.81}, "method": "Learned potentials made this structure. NEP89 quenched the two films, and PET-MAD relaxed them, and then, with every mass set to 25 u, melted the middle of the stack at 5000 K, held it at 3200 K for 4.5 ps, cooled it to 1400 K in 9 ps and then to 100 K, and relaxed it. r²SCAN at 500 eV (PAW, Γ point, dipole correction) then relaxed it for up to 12 steps, towards 0.12 eV/Å. Atoms tagged 0 stayed where the potentials put them, and those tagged 2 moved as one body. The undoped stacks' and crystalline oxides' values were calculated beforehand in the DFT code, with the same PAW files. A threshold shift is the vacuum step of a blank, which is the same stack with a layer of HfO₂, less this stack's. In trials with Tc alone, no chain of bonds joined the silica to the hafnia in 8 of 11 cells. The shift of such a cell is that of two separate faces with the oxide between them, and not of a bonded gate stack.", "check_against_measurements": "This method missed its check: for six elements, differences between mean shifts were 0.32 V off, where 0.25 was allowed and predicting no change gives 0.44. That supports a large change's direction, and not its size. The other quantities are unchecked. No measured shift was compared for Tc. No measured shift was compared for Te.", "limits": "There is no silicon channel, gate metal or fixed charge, and the layer was put at the interface by hand. The potentials have no explicit long-range electrostatics. PET-MAD's energies favour large dipoles more than r²SCAN's do, so it probably exaggerates differences between layers. The slab's free faces can set its gap. The melt's height is fixed by an assumed volume for each oxide, which the added thickness mostly repeats.", "note": "This is one small glass. Its step scatters from glass to glass by 0.6 to 1.2 V, depending on the layer, so only the mean of many is a prediction. A state's shares are as the DFT code divides it among the atoms, and another division would give other shares.", "zero_of_the_shifts": "The blank only adds HfO₂ to HfO₂, which should shift nothing, yet its vacuum step lies 0.26 ± 0.05 V from that of the stack with no layer, for an unknown cause. So the zero of these shifts is unsure by about that much, and those from the blank were mostly more negative than the measured ones.", "r2SCAN": {"vacuum_step_hafnia_less_silica_eV": -3.087, "slab_gap_eV": 0.555, "highest_filled_state_shares": {"Si": 0.04, "O": 0.9, "Hf": 0.0, "Tc": 0.0, "Te": 0.06}, "lowest_empty_state_shares": {"Si": 0.0, "O": 0.48, "Hf": 0.03, "Tc": 0.48, "Te": 0.0}, "threshold_shift_V": 1.694, "largest_force_left_eV_per_angstrom": 0.715, "dopants": {"Tc": {"effective_coordination_number": 3.85, "oxygen_bond_angstrom": 1.711, "share_of_its_oxygens_on_Si": 0.08, "share_of_its_oxygens_on_Hf": 0.25}, "Te": {"effective_coordination_number": 3.45, "oxygen_bond_angstrom": 1.925, "share_of_its_oxygens_on_Si": 0.71, "share_of_its_oxygens_on_Hf": 0.14}}, "Si_O_Si_bridges": 45, "oxygens_on_one_Si": 7, "O_O_bonds": 0}, "structure_from_the_learned_potentials": {"cell_angstrom": [10.5, 10.5, 32.0], "elements": "Si O O O O O O O O O Si Si O Si O O O O O Si O O Si Si Si O O Si O O O O O Si Si Si Si O O O Si O Si O O Si O Si O O O O O O O Si Si O O Si O Si Si O O Si O O O O O Si Hf Hf O Hf Hf O O O Hf O Hf O O O O O O O O O O O Hf Hf O O O O O O O O O O O Hf O O O Hf O Hf Hf O Hf O O Hf O Hf Hf O O Hf O O Hf O O Hf Hf O Hf O O O Hf O Hf O O Hf O O Tc O O O O Tc Te O O Te O O O O Tc O O O O O Tc Tc Tc O O O O O O O O", "tags": "010010000000111110100001100110100011110101010110101010110010011000011110111212122212222222211122112221121221121212111212122211122111212111121221111111111111111111111111111111111", "positions_angstrom": [[1.001, 0.464, 6.409], [0.785, 8.974, 9.956], [0.733, 9.462, 5.782], [10.414, 1.648, 6.067], [10.297, 4.79, 14.876], [9.079, 9.995, 8.746], [3.467, 5.588, 7.621], [7.79, 6.24, 5.421], [2.524, 7.428, 5.796], [0.857, 7.606, 7.734], [3.625, 1.691, 6.872], [9.263, 5.832, 6.003], [5.325, 5.41, 21.48], [4.528, 8.444, 10.823], [10.474, 0.812, 10.611], [5.401, 4.582, 11.027], [7.259, 6.517, 11.752], [1.061, 4.887, 7.97], [3.006, 8.073, 11.121], [0.24, 6.236, 8.363], [2.949, 3.075, 7.359], [9.174, 3.035, 8.1], [0.988, 7.881, 6.131], [6.959, 5.0, 11.237], [2.099, 3.331, 12.799], [4.939, 6.402, 5.472], [7.831, 2.153, 6.043], [0.198, 0.749, 12.316], [0.16, 6.251, 9.969], [4.55, 7.909, 7.553], [4.897, 2.103, 10.112], [6.599, 3.22, 8.1], [0.977, 0.293, 8.014], [2.572, 4.368, 8.233], [8.758, 9.514, 14.222], [0.093, 10.307, 9.34], [8.783, 2.899, 11.612], [7.546, 8.991, 10.614], [10.41, 6.859, 5.411], [5.464, 8.387, 12.162], [3.802, 6.824, 6.588], [7.974, 2.331, 10.296], [9.294, 2.764, 6.477], [7.714, 4.849, 9.786], [5.089, 1.95, 6.205], [7.049, 8.13, 11.903], [3.093, 4.084, 9.74], [7.906, 3.385, 9.077], [1.2, 2.021, 12.789], [3.947, 0.714, 8.106], [1.671, 5.18, 16.833], [9.305, 6.053, 7.628], [10.013, 3.832, 11.078], [6.349, 5.993, 7.583], [1.586, 4.806, 12.259], [4.257, 3.466, 10.715], [7.565, 9.588, 9.076], [6.233, 4.165, 5.646], [10.001, 10.226, 13.573], [6.339, 5.727, 5.976], [6.504, 0.295, 8.851], [4.988, 0.673, 9.344], [1.498, 8.678, 11.398], [2.498, 0.951, 5.961], [7.126, 8.416, 8.057], [6.422, 2.822, 6.513], [9.533, 4.225, 5.751], [7.686, 3.967, 12.278], [5.359, 7.399, 9.832], [3.529, 3.091, 12.108], [4.528, 9.966, 10.293], [5.906, 7.376, 8.288], [1.947, 2.128, 22.554], [7.202, 5.609, 20.702], [9.561, 0.775, 17.071], [8.796, 7.003, 26.16], [5.257, 0.07, 21.963], [1.793, 8.257, 24.576], [7.974, 3.587, 20.492], [1.796, 0.282, 24.771], [3.545, 9.669, 25.06], [5.295, 8.257, 24.578], [7.234, 9.062, 19.887], [0.049, 5.853, 26.584], [3.545, 3.046, 26.531], [8.796, 5.53, 24.774], [0.046, 8.293, 26.533], [5.294, 3.006, 24.575], [7.042, 3.045, 26.53], [7.045, 8.295, 26.536], [3.547, 0.606, 26.584], [9.96, 1.823, 22.106], [3.118, 6.947, 22.186], [5.449, 8.545, 20.992], [3.546, 4.418, 25.06], [0.046, 9.668, 25.062], [2.771, 2.592, 18.602], [7.13, 6.97, 22.414], [0.046, 3.044, 26.529], [7.045, 0.606, 26.589], [1.796, 3.008, 24.575], [3.743, 9.374, 22.935], [2.412, 0.136, 17.366], [3.546, 5.855, 26.587], [5.93, 0.176, 20.003], [8.795, 8.257, 24.578], [5.298, 0.281, 24.77], [10.142, 0.076, 21.181], [4.258, 9.412, 15.385], [5.294, 5.532, 24.771], [0.583, 6.929, 22.492], [7.045, 9.668, 25.064], [1.838, 3.447, 21.167], [1.797, 7.002, 26.158], [5.143, 7.403, 22.518], [1.401, 5.909, 20.022], [8.938, 3.575, 22.353], [8.795, 0.281, 24.775], [8.396, 2.726, 15.665], [5.296, 1.753, 26.158], [6.733, 9.73, 22.959], [8.795, 1.753, 26.16], [5.295, 7.003, 26.16], [7.044, 5.856, 26.584], [0.227, 4.287, 23.018], [5.207, 3.431, 22.324], [3.415, 4.304, 22.999], [0.046, 0.605, 26.585], [1.797, 1.754, 26.158], [10.405, 9.335, 22.949], [3.364, 0.244, 19.931], [1.864, 8.628, 22.464], [7.044, 4.418, 25.06], [6.462, 1.815, 21.898], [0.047, 4.418, 25.059], [2.225, 7.7, 18.006], [0.655, 2.69, 16.432], [8.906, 8.755, 21.031], [9.115, 7.503, 22.579], [1.798, 5.532, 24.768], [7.049, 1.847, 19.909], [3.542, 8.296, 26.53], [8.795, 3.007, 24.576], [1.81, 5.284, 22.058], [6.339, 4.841, 18.705], [8.474, 0.486, 20.015], [1.129, 4.103, 15.661], [0.646, 0.776, 19.473], [9.248, 1.716, 12.561], [1.458, 10.071, 12.202], [4.85, 8.431, 17.906], [4.777, 4.08, 18.615], [8.176, 7.669, 16.874], [9.201, 8.522, 15.5], [2.396, 3.696, 14.411], [10.444, 5.683, 11.789], [4.71, 3.449, 17.065], [10.052, 7.435, 18.464], [1.201, 8.688, 20.407], [6.565, 7.717, 15.772], [2.297, 0.962, 18.824], [5.083, 2.975, 20.059], [7.017, 1.62, 17.747], [7.743, 9.209, 17.843], [3.922, 1.717, 22.464], [9.028, 5.599, 21.61], [4.813, 8.09, 16.25], [8.119, 1.264, 16.407], [1.096, 7.4, 19.186], [3.656, 5.301, 18.825], [7.868, 8.644, 13.205], [3.873, 6.733, 15.938], [1.614, 0.256, 21.929], [7.06, 4.158, 22.977], [7.725, 0.088, 15.061], [7.346, 7.108, 19.447], [0.76, 7.463, 12.2]]}, "structure_after_r2SCAN": {"cell_angstrom": [10.5, 10.5, 32.0], "elements": "Si O O O O O O O O O Si Si O Si O O O O O Si O O Si Si Si O O Si O O O O O Si Si Si Si O O O Si O Si O O Si O Si O O O O O O O Si Si O O Si O Si Si O O Si O O O O O Si Hf Hf O Hf Hf O O O Hf O Hf O O O O O O O O O O O Hf Hf O O O O O O O O O O O Hf O O O Hf O Hf Hf O Hf O O Hf O Hf Hf O O Hf O O Hf O O Hf Hf O Hf O O O Hf O Hf O O Hf O O Tc O O O O Tc Te O O Te O O O O Tc O O O O O Tc Tc Tc O O O O O O O O", "tags": "010010000000111110100001100110100011110101010110101010110010011000011110111212122212222222211122112221121221121212111212122211122111212111121221111111111111111111111111111111111", "positions_angstrom": [[1.001, 0.464, 6.409], [0.754, 8.963, 9.946], [0.733, 9.462, 5.782], [10.414, 1.648, 6.067], [10.431, 5.211, 15.048], [9.079, 9.995, 8.746], [3.467, 5.588, 7.621], [7.79, 6.24, 5.421], [2.524, 7.428, 5.796], [0.857, 7.606, 7.734], [3.625, 1.691, 6.872], [9.263, 5.832, 6.003], [5.936, 5.071, 21.029], [4.532, 8.422, 10.807], [10.525, 0.855, 10.533], [5.43, 4.558, 10.995], [7.258, 6.485, 11.732], [1.061, 4.887, 7.97], [3.012, 8.018, 11.068], [0.24, 6.236, 8.363], [2.949, 3.075, 7.359], [9.174, 3.035, 8.1], [0.988, 7.881, 6.131], [6.977, 4.972, 11.222], [2.104, 3.397, 12.801], [4.939, 6.402, 5.472], [7.831, 2.153, 6.043], [0.316, 0.783, 12.187], [0.184, 6.269, 9.975], [4.55, 7.909, 7.553], [4.861, 2.073, 10.158], [6.599, 3.22, 8.1], [0.977, 0.293, 8.014], [2.572, 4.368, 8.233], [8.984, 9.37, 13.98], [0.096, 10.298, 9.305], [8.836, 2.922, 11.604], [7.55, 8.983, 10.598], [10.41, 6.859, 5.411], [5.472, 8.36, 12.152], [3.802, 6.824, 6.588], [8.001, 2.346, 10.31], [9.294, 2.764, 6.477], [7.748, 4.848, 9.784], [5.089, 1.95, 6.205], [7.042, 8.087, 11.841], [3.085, 4.077, 9.75], [7.906, 3.385, 9.077], [1.273, 2.054, 12.722], [3.947, 0.714, 8.106], [2.112, 5.498, 16.713], [9.305, 6.053, 7.628], [10.06, 3.877, 11.092], [6.349, 5.993, 7.583], [1.567, 4.884, 12.356], [4.256, 3.469, 10.717], [7.565, 9.588, 9.076], [6.233, 4.165, 5.646], [10.142, 10.176, 13.326], [6.339, 5.727, 5.976], [6.504, 0.295, 8.851], [4.983, 0.665, 9.345], [1.538, 8.694, 11.353], [2.498, 0.951, 5.961], [7.126, 8.416, 8.057], [6.422, 2.822, 6.513], [9.533, 4.225, 5.751], [7.726, 3.969, 12.281], [5.38, 7.38, 9.836], [3.567, 3.222, 12.171], [4.542, 9.941, 10.286], [5.906, 7.376, 8.288], [2.504, 1.811, 22.047], [7.83, 5.258, 20.272], [10.152, 0.819, 16.454], [9.432, 6.652, 25.688], [5.882, -0.247, 21.578], [2.429, 7.906, 24.104], [8.586, 3.238, 20.062], [2.432, -0.068, 24.299], [4.181, 9.318, 24.588], [5.931, 7.906, 24.106], [7.831, 8.727, 19.532], [0.684, 5.502, 26.112], [4.181, 2.695, 26.059], [9.432, 5.18, 24.302], [0.682, 7.942, 26.061], [5.93, 2.656, 24.103], [7.677, 2.694, 26.058], [7.681, 7.944, 26.064], [4.183, 0.255, 26.112], [10.662, 1.487, 21.64], [3.724, 6.619, 21.652], [6.032, 8.2, 20.56], [4.182, 4.067, 24.588], [0.682, 9.317, 24.59], [3.326, 2.267, 18.065], [7.752, 6.637, 21.945], [0.682, 2.694, 26.057], [7.68, 0.255, 26.117], [2.432, 2.657, 24.103], [4.364, 9.027, 22.488], [2.793, -0.102, 16.704], [4.182, 5.504, 26.115], [6.512, -0.137, 19.633], [9.431, 7.906, 24.106], [5.933, -0.069, 24.298], [10.788, -0.286, 20.689], [5.278, 9.737, 14.824], [5.93, 5.181, 24.299], [1.21, 6.585, 22.055], [7.681, 9.317, 24.592], [2.488, 3.126, 20.653], [2.433, 6.652, 25.686], [5.748, 7.029, 22.047], [1.831, 5.644, 19.552], [9.578, 3.232, 21.89], [9.43, -0.07, 24.303], [8.736, 2.724, 15.174], [5.932, 1.402, 25.686], [7.402, 9.399, 22.484], [9.431, 1.402, 25.688], [5.931, 6.652, 25.688], [7.68, 5.505, 26.112], [0.895, 3.909, 22.539], [5.805, 3.093, 21.876], [4.024, 3.992, 22.531], [0.682, 0.255, 26.113], [2.433, 1.404, 25.686], [11.048, 9.01, 22.489], [3.9, -0.187, 19.206], [2.492, 8.298, 21.979], [7.68, 4.068, 24.588], [7.069, 1.496, 21.511], [0.682, 4.068, 24.587], [3.233, 7.52, 17.919], [0.625, 3.214, 16.778], [9.559, 8.398, 20.574], [9.747, 7.158, 22.117], [2.434, 5.182, 24.296], [7.648, 1.499, 19.507], [4.178, 7.945, 26.058], [9.431, 2.656, 24.104], [2.427, 4.963, 21.534], [6.914, 4.537, 18.306], [9.06, 0.154, 19.644], [1.236, 4.393, 15.747], [1.197, 0.467, 18.961], [9.348, 1.74, 12.532], [1.625, 10.14, 12.06], [5.404, 8.768, 17.391], [5.36, 3.765, 18.203], [8.668, 7.398, 16.505], [9.571, 8.368, 15.159], [2.295, 3.67, 14.487], [10.443, 5.748, 11.782], [5.302, 3.173, 16.642], [10.932, 7.404, 17.671], [1.675, 8.33, 19.977], [6.994, 7.405, 15.522], [2.813, 0.638, 18.214], [5.67, 2.62, 19.615], [7.616, 1.537, 17.398], [8.299, 8.914, 17.523], [4.508, 1.391, 22.006], [9.661, 5.244, 21.183], [5.396, 8.345, 15.756], [8.632, 1.27, 15.974], [1.797, 7.14, 18.646], [4.195, 4.937, 18.446], [7.934, 8.563, 13.108], [4.114, 7.306, 15.406], [2.27, -0.093, 21.403], [7.691, 3.836, 22.511], [8.039, -0.009, 14.876], [7.983, 6.776, 19.044], [0.75, 7.531, 12.2]]}, "run_times": ["melt and quench of 2 cells with the learned potential PET-MAD, 64 runs (177 atoms): 2,347 to 5,969 s each on 4 vCPUs (AMD EPYC, Intel Xeon).", "r²SCAN relaxation, 125 runs (177 atoms): 145 to 1,381 s each on 16 vCPUs (AMD EPYC, Intel Xeon).", "HSE06 single point, 3 runs (177 atoms): 746 to 1,164 s each on 16 vCPUs (AMD EPYC)."]}